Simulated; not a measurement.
{"formula": "Tl2YAcSe4", "space_group": "P2/m", "property": "effective masses", "method": {"name": "r²SCAN+rVV10 without spin–orbit coupling or phonons, as the bare bands' conductivity masses, averaged over each edge's carriers at 300 K", "program": "The DFT code and BoltzTraP2 26.3.1", "known_error": "In our tests against HSE06 with spin–orbit coupling, r²SCAN's mean masses were 8% off for the electrons of 12 semiconductors and 13% off for the holes of nine, which were mostly too light."}, "notes": ["A carrier's mass is the harmonic mean over directions.", "The distance to the next band is the least at one k-point, among the states within 0.1 eV of the edge.", "Spin–orbit coupling on its heavy atoms can change the masses markedly.", "Coordinates of k are in the reciprocal axes of the conventional cell.", "The remaining notes are on the crystal's structure and ground state.", "The gap in r²SCAN+rVV10 is typically 20 to 30% too narrow, by our tests."], "structure": {"cell": {"a": 7.536, "b": 4.337, "c": 8.039, "beta": 108.04}, "sites": [["Tl", "1a", 0, 0, 0], ["Tl", "1e", 0.5, 0.5, 0], ["Y", "1f", 0, 0.5, 0.5], ["Ac", "1g", 0.5, 0, 0.5], ["Se", "2m", 0.2198, 0, 0.7094], ["Se", "2n", 0.2421, 0.5, 0.2828]], "relaxed_in": "r²SCAN+rVV10", "starting_structure": "a calculated one from the Alexandria database"}, "values": {"electron_mass_mₑ": 0.93, "electron_masses_by_direction_mₑ": {"along a": 0.52, "along b": 0.95, "normal to the ab plane": 3.9}, "electron_density_of_states_mass_mₑ": 1.3, "effective_density_of_conduction_states_at_300_K_per_cm3": 3.6e+19, "conduction_bottom_at": "zone-boundary point k = (0.5, 0.5, −0.5)", "distance_to_the_next_conduction_band_eV": 0.06, "hole_mass_mₑ": 0.32, "hole_masses_by_direction_mₑ": {"at 3° from the normal to the ab plane": 0.21, "across that direction": 0.45}, "hole_density_of_states_mass_mₑ": 0.33, "effective_density_of_valence_states_at_300_K_per_cm3": 4.8e+18, "valence_top_at": "zone-boundary point k = (0, 0, 0.5)", "distance_to_the_next_valence_band_eV": 0.7}, "ground_state": {"method": "r²SCAN+rVV10", "program": "dft", "energy_above_hull_meV_per_atom": 37, "magnetic_order": "none"}, "run_times": {"this_property": ["r²SCAN+rVV10 single point with band energies (8 atoms, 36 k-points, bands at 64 k-points): 48 s on 4 vCPUs (Intel Xeon).", "r²SCAN+rVV10 single point with band energies, 5 runs (8 atoms, 36 k-points): from 18 s (bands at 96 k-points) to 44 s (bands at 320 k-points) on 16 vCPUs (Intel Xeon), summing to 2.7 min.", "BoltzTraP2, band interpolation and Boltzmann transport (8 atoms, 4 bands, 661 irreducible k-points): 24 s on 4 vCPUs (Intel Xeon).", "Together these used 47 vCPU-minutes."]}}